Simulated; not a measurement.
{"property": "core-level binding energies and their shifts (XPS)", "surface": "hydroxylated monoclinic HfO₂(-111), with 2.3 terminal OH and 2.3 bridging OH per nm²", "species": "tBuNH2 (tert-butylamine), adsorbed whole. Its N is bonded to 1 Hf of the surface. It donates 1 hydrogen bond.", "structure_from": "r²SCAN+rVV10 in our DFT code relaxed it, after a search with a learned potential. It's the lowest structure found in which the adsorbate stays whole, and its reactions, which may lead lower, weren't searched for. In that functional it lies at -1.61 eV from the clean slab and the free adsorbate.", "series": ["Core levels after adsorption of ammonia and the primary amines, RNH2, on hydroxylated monoclinic HfO₂(-111), with 2.3 terminal OH and 2.3 bridging OH per nm², changing the group R", "Core levels after adsorption of tBuNH2 on hydroxylated crystalline oxides, changing the oxide", "Core levels after adsorption of tBuNH2 on the metals, nitrides and oxides that meet in selective deposition, changing the surface", "Core levels after adsorption of tBuNH2 on monoclinic HfO₂(-111), changing how the surface is ended"], "slab": "The slab was cut from the bulk crystal, with 3 trilayers, of which the lowest is held. Water was split on it, at places that were sought with the learned potential PET-MAD and ranked in r²SCAN+rVV10. Its back has the same ending, which is held too. Here its cell has 23 H, 78 O, 36 Hf, 4 C and N in all, on 1.31 nm², which makes 0.76 of the added species per nm². A terminal OH can lean over to bridge two Hf at almost no change of energy, so an adsorbate can move it. On the like face of ZrO₂ every OH is bridging.", "definition": "A binding energy is the energy that takes one electron out of that atom's core shell, with the other electrons relaxed and the nuclei held, as in the main line of an X-ray photoelectron spectrum (XPS). It counts from the clean face's vacuum level, with the substrate's own lines held where they are on the clean face, as spectra are aligned in practice. A measured spectrum counts from the sample's Fermi level, and so lies several eV lower, so it's the distances between the lines here, the substrate's included, that compare with one. A shift is this line less the other, so that a positive one is a higher binding energy. Its initial-state part is the change in the depth of the shell's Kohn–Sham level without a hole, and its final-state part is the rest, which is negative where the hole is better screened. Satellites, multiplets and vibrations are left out.", "method": "Plane-wave PAW DFT in VASP 6.6.1, in r²SCAN, HSE06 and PBEsol, all on that one structure, with a cutoff of 450 eV, real-space projectors, Gaussian smearing of 0.05 eV, the Γ point, and the Coulomb kernel cut off across the vacuum. The PAW files are H, O, Hf_sv_GW, C and N_GW. Each energy is the difference of two self-consistent total energies, with and without the hole (ΔSCF). The hole is spherical and has no spin, and the rest of the core is frozen. The runs have no spin. The electron leaves the slab. Our own classical correction turns the thin slab, with a hole in every cell, into a thick solid with one hole. It treats the hole as a charge in a layered dielectric (after Komsa and Pasquarello, Phys. Rev. Lett. 110, 095505, 2013), whose permittivity is the slab's own answer to a field in r²SCAN. With a hole the bands' fillings are held, with few or no empty bands, so VASP's warnings of too few bands and of their order are expected. The energy is minimised until a step gains under 3 meV, or for at most 16 steps (twice, if those still gain over 30), in PBEsol from the ground state's orbitals, and then in each other functional from the last one's. That aims at the state which grows out of the ground state, though where the hole pulls an empty level down, electrons can drift into it. Charges are Bader's, from critic2, and count the hole's own. They're only a rough guide to a shift, since a hole makes its atom's basin swell, and the border between two atoms of one element moves easily. So a species' gain of Bader electrons overstates what the hole draws from the slab, most of all where its atom is bonded to the surface. A bond here is a distance within about 0.4 Å of the sum of two covalent radii.", "scale": "The calculation gives only differences, so each functional is made to match one measured line of each element, which no shift depends on: N 1s at 405.52 eV in NH3 gas (as given by Jana and Herbert, 2023); C 1s at 290.84 eV in CH4 gas (as given by Wang and Chong, 2025); Hf 4f7/2 at 14.2 eV from the Fermi level in hafnium (as given by the X-Ray Data Booklet), with HSE06 made to match r²SCAN on HfCl4 gas instead; O 1s at 539.9 eV in H2O gas (as given by Ozaki et al., 2016). ", "known_errors": "Our lab check was on OH, water and small molecules on oxides, half of them on TiO₂. r²SCAN missed 14 measured shifts between two lines of one element in one sample by 0.30 eV on average, or 11% of their mean size (HSE06 by 0.31 eV and PBEsol by 0.29 eV), and by 1.1 at most, and had the right sign in 14 of the 14 of 0.2 eV or more. It missed 4 distances between lines of unlike elements by 0.34 eV on average, or 0.16% (HSE06 by 0.26 eV and PBEsol by 0.53 eV), and by 0.5 at most. That met our own marks. It had no case like this one, with such a species on this sort of substrate, so these values' errors may be larger. A transition metal's own line in a compound is less sure: r²SCAN missed 6 measured shifts of Ti, Cr, Fe and Co between gases by 0.45 eV on average, or 18% (HSE06 by 0.30 eV). The scale of Hf is set in a metallic crystal, and carries over to other materials less well. On such scales r²SCAN's binding energies of gases were off from measurements by -0.1 to +0.1 eV for Sn, -1.2 to -0.3 eV for Ti, -1.1 to -0.3 eV for Cr, +0.3 to +0.4 eV for Fe and +0.2 to +0.9 eV for Co (at most 0.3%), and no other element was tested. A distance between such a line and another element's has that error too, and shifts between like compounds should be surer. On the molecules by which we chose the PAW files, r²SCAN's shifts differed on average from those of all-electron PySCF, whose whole core relaxes, by 0.04 eV for N (1%; 8 molecules; 0.02 eV in the final-state part alone), 0.05 eV for C (1%; 10 molecules; 0.03 eV in the final-state part alone), 0.04 eV for Hf (2%; 3 molecules; 0.25 eV in the final-state part alone) and 0.03 eV for O (2%; 8 molecules; 0.05 eV in the final-state part alone). In tests on a few insulators and semiconductors, a line moved by 0.03 eV on average and 0.16 at most with the holes twice as far apart, at the same coverage (21 holes, in PBEsol); by 0.03 eV on average and 0.10 at most with a thicker slab (9 holes, in PBEsol); by 0.01 eV on average and 0.08 at most with a finer k-mesh (15 holes, in PBEsol); by 0.03 eV on average and 0.13 at most with a cutoff of 600 eV and exact projectors (9 holes, in r²SCAN). Between our thin slabs of one compound, the distance of the substrate's own lines from each other varies by up to about 0.4 eV (0.7 in SrTiO₃). No shift of a surface species from a free molecule was checked against measurements, and such a one also has the error of the face's vacuum level. The lines are for this coverage, and include the field of the species in the other cells. In three PBEsol tests outside metals, a quarter of the coverage moved a line by 0.14 to 0.37 eV, or 14 to 27% of the species' change to the vacuum level. A line also depends on its structure: bonds 0.02 Å shorter moved one molecule's Hf 4f by 0.22 eV.", "substrate": {"about": "Its own lines are of a hole on one atom near the clean slab's middle, which is only 5 Å under its outermost atoms, moved by their initial-state shifts to the mean of that element's atoms there.", "binding_energy_eV": {"Hf 4f7/2": {"r²SCAN": 21.33, "HSE06": 21.31, "PBEsol": 20.97}, "O 1s": {"r²SCAN": 535.2, "HSE06": 535.2, "PBEsol": 535.35}}, "standard_deviation_of_those_atoms'_levels_in_r²SCAN_eV": {"Hf": 0.05, "O": 0.21}, "electronic_permittivity_in_the_slab's_middle_in_r²SCAN": 4.5, "change_of_the_vacuum_level_from_the_clean_face's_in_r²SCAN_eV": -0.55}, "lines": [{"line": "N 1s", "atom": "N1", "which_is": "N in tBuNH2, bonded to 2 H and C, and to Hf of the surface", "atoms_like_it_with_itself": 1, "bond_lengths_ang": {"H": [1.02, 1.03], "C": [1.5], "surface Hf": [2.41]}, "hydrogen_bonds": ["donated to O, 1.88 Å from the H"], "height_over_the_clean_face's_outermost_heavy_atom_ang": 0.5, "binding_energy_eV": {"r²SCAN": 404.17, "HSE06": 404.24, "PBEsol": 404.17}, "shifts": [{"from": "free tBuNH2's N bonded to 2 H and C", "eV": {"r²SCAN": -0.36, "HSE06": -0.3, "PBEsol": -0.41}, "initial-state_part_in_r²SCAN_eV": 1.31, "final-state_part_in_r²SCAN_eV": -1.67}], "in_r²SCAN": {"bader_charge_without_and_with_the_hole_e": [-1.26, -1.27], "species'_gain_of_bader_electrons_with_the_hole": 0.17, "correction_for_the_hole's_images_already_included_eV": 2.69}}, {"line": "C 1s", "atom": "C2", "which_is": "C in tBuNH2, bonded to N and 3 C", "atoms_like_it_with_itself": 1, "bond_lengths_ang": {"N": [1.5], "C": [1.52, 1.53, 1.53]}, "height_over_the_clean_face's_outermost_heavy_atom_ang": 1.8, "binding_energy_eV": {"r²SCAN": 291.27, "HSE06": 291.36, "PBEsol": 291.33}, "shifts": [{"from": "free tBuNH2's C bonded to N and 3 C", "eV": {"r²SCAN": -0.21, "HSE06": -0.18, "PBEsol": -0.27}, "initial-state_part_in_r²SCAN_eV": 0.93, "final-state_part_in_r²SCAN_eV": -1.14}], "in_r²SCAN": {"bader_charge_without_and_with_the_hole_e": [0.38, -0.72], "species'_gain_of_bader_electrons_with_the_hole": 0.12, "correction_for_the_hole's_images_already_included_eV": 2.87}}, {"line": "C 1s", "atom": "C3", "which_is": "C in tBuNH2, bonded to 3 H and C", "atoms_like_it_with_itself": 3, "bond_lengths_ang": {"H": [1.09, 1.09, 1.09], "C": [1.53]}, "height_over_the_clean_face's_outermost_heavy_atom_ang": 2.9, "binding_energy_eV": {"r²SCAN": 290.16, "HSE06": 290.2, "PBEsol": 290.15}, "shifts": [{"from": "free tBuNH2's C bonded to 3 H and C", "eV": {"r²SCAN": -0.19, "HSE06": -0.16, "PBEsol": -0.24}, "initial-state_part_in_r²SCAN_eV": 0.76, "final-state_part_in_r²SCAN_eV": -0.95}], "in_r²SCAN": {"bader_charge_without_and_with_the_hole_e": [0.03, -1.11], "species'_gain_of_bader_electrons_with_the_hole": 0.09, "range_of_the_like_atoms'_initial-state_shifts_from_this_one_eV": [-0.12, 0.01], "correction_for_the_hole's_images_already_included_eV": 3.02}}, {"line": "Hf 4f7/2", "atom": "Hf4", "which_is": "surface Hf bonded to 6 O, and to N of the species", "atoms_like_it_with_itself": 1, "bond_lengths_ang": {"O": [2.08, 2.12, 2.13, 2.14, 2.18, 2.25], "species N": [2.41]}, "height_over_the_clean_face's_outermost_heavy_atom_ang": -1.8, "binding_energy_eV": {"r²SCAN": 21.46, "HSE06": 21.45, "PBEsol": 21.09}, "shifts": [{"from": "the substrate's own line", "eV": {"r²SCAN": 0.13, "HSE06": 0.15, "PBEsol": 0.12}, "initial-state_part_in_r²SCAN_eV": 0.1, "final-state_part_in_r²SCAN_eV": 0.03}], "in_r²SCAN": {"bader_charge_without_and_with_the_hole_e": [2.65, 2.78], "correction_for_the_hole's_images_already_included_eV": 2.36}}], "agreement_of_the_functionals": {"shifts_whose_sign_they_agree_on": 4, "shifts_whose_sign_they_disagree_on": 0, "their_mean_span": "0.07 eV, or 34% of the shifts' mean size"}, "clean_face's_top_atoms'_binding_energies_in_r²SCAN_eV": ["Hf bonded to 7 O, 1.9 Å deep: 21.28", "Hf bonded to 7 O, 2.2 Å deep: 21.59", "Hf bonded to 6 O, 1.9 Å deep: 21.52"], "structure": {"about": "In Å, with z along the outward normal. The atoms with lines are numbered, and the rest of the species and the slab's nearest atoms follow.", "cell_ang": [[11.87, 0.0, 0.0], [-4.945, 11.033, 0.0], [0.0, 0.0, 25.0]], "atoms": ["N1 0.00 0.00 0.00", "C2 -0.54 -0.50 1.31", "C3 0.47 -0.16 2.40", "Hf4 -0.69 0.01 -2.31", "C -0.71 -2.01 1.23", "C -1.87 0.17 1.60", "H -1.49 -2.26 0.51", "H 0.22 -2.49 0.95", "H -1.02 -2.40 2.20", "H -2.26 -0.17 2.56", "H -1.76 1.25 1.66", "H -2.60 -0.08 0.83", "H 1.43 -0.63 2.20", "H 0.12 -0.50 3.38", "H 0.63 0.92 2.46", "H 0.24 0.99 0.10", "H 0.90 -0.48 -0.12", "O 2.22 -1.76 -0.52", "H -2.75 1.87 0.01", "O -0.61 -0.22 -4.38", "O -1.94 -1.58 -1.71", "O 1.36 0.59 -2.32", "O 0.44 -1.80 -2.46", "O -1.12 2.10 -1.85", "O -2.73 0.46 -3.14", "H 1.40 -3.43 -0.78", "H -4.25 0.30 -0.80", "H 3.07 -1.81 -0.08", "O -3.53 1.90 -0.55", "O 0.88 -4.17 -1.17", "O 1.51 3.18 -1.16", "Hf 2.44 -1.25 -2.52", "O -4.75 -0.47 -1.17", "Hf -0.82 -3.41 -2.23", "Hf -3.70 -1.52 -2.77", "Hf -2.37 0.59 -5.25", "Hf -3.18 2.43 -2.49", "H 2.03 3.93 -0.76"]}, "run_times": ["the ground state of a slab in VASP, in PBEsol and then r²SCAN and then HSE06, with its answer to a field (142 atoms): 2,732 s on 16 vCPUs (Intel Xeon).", "a core hole of a slab in VASP, in PBEsol and then r²SCAN and then HSE06, 4 runs (142 atoms): 1,919 to 2,438 s each on 16 vCPUs (AMD EPYC, Intel Xeon)."]}